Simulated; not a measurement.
{"formula": "Ta5CrMn4", "space_group": "P4/mmm", "property": "Bader charges", "method": {"name": "r²SCAN, with Bader's analysis of the density", "program": "our DFT code", "known_error": "In our tests on over 100 crystals, our DFT code's and VASP's mean charges of an element differed by 0.01 e in the median, and by about 0.3 e at most, in perchlorates, where our DFT code's match a calculation with all the electrons."}, "notes": ["Sites are numbered by element in the order of the structure's list, and are given only where an element's atoms differ by 0.05 e or more.", "A Bader charge is not an oxidation state: in a salt it's usually smaller, and in an alloy it also counts how the atoms share the space.", "Our own script averages the atoms' charges, and gives any maximum of the density on a bond between two like atoms of a non-metal or metalloid to those atoms.", "Electrons between the atoms, as in an electride, count as an atom's unless the density has a maximum there.", "The values leave out spin–orbit coupling.", "The remaining notes are on the crystal's structure and ground state.", "r²SCAN puts the magnetic metals Cr, Fe and Co too low in energy beside many of their compounds, so one that has been made can seem unstable, most of all where that element is among its competing phases.", "r²SCAN can give a metal moments that are too large, or that the real one lacks, and can choose the wrong order."], "values": {"mean_charges_e": {"Ta": 0.65, "Cr": -0.29, "Mn": -0.74}, "charges_of_unlike_sites_e": {"Ta1": 0.74, "Ta2": 0.73, "Ta3": 0.53}, "mean_basin_volumes_Å3": {"Ta": 14.8, "Cr": 13.1, "Mn": 13.8}}, "structure": {"cell": {"a": 3.052, "c": 15.306}, "sites": [["Ta", "1a", 0, 0, 0], ["Ta", "2g", 0, 0, 0.1988], ["Ta", "2g", 0, 0, 0.3976], ["Cr", "1d", 0.5, 0.5, 0.5], ["Mn", "2h", 0.5, 0.5, 0.0992], ["Mn", "2h", 0.5, 0.5, 0.2977]], "relaxed_in": "r²SCAN", "starting_structure": "a calculated one from the Alexandria database"}, "ground_state": {"method": "r²SCAN", "program": "our DFT code", "energy_above_hull_meV_per_atom": 17, "magnetic_order": "ferromagnetic"}, "run_times": {"this_property": ["Our DFT code, r²SCAN single point with Bader charges (10 atoms, 676 k-points, spin-polarised): 41 s on 16 vCPUs (AMD EPYC)."]}}